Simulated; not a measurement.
{"fragment": "Mo(NH3)P(PF3)", "formula": "MoP2H3NF3", "face": "β-Mo₂N(001)", "about": "Part of a network of reactions for the thermal atomic layer deposition of Mo2N on itself. The slab was cut from the crystal at rev-vdW-DF2's lattice (a = 4.244, c = 7.987 Å), and is 10.3 Å thick, with its lowest 67% of atoms held and Mo and N outermost. In rev-vdW-DF2 it had the lowest surface energy of 12 endings with the film's own formula, of 8 low-index faces that aren't polar, each in its smallest cell. In rev-vdW-DF2's tests of this slab with Cl, CO and an adatom, a finer k-mesh than the energies' moved an energy of adsorption by up to 0.03 eV (1.3%), a wider cell (where the site was the same) by 0.01 eV (0.4%), and more held layers by 0.01 eV (0.6%), where the percentages are of those energies' mean size. In rev-vdW-DF2 3.5% of the bulk crystal's phonon modes are imaginary, down to 125i cm⁻¹, so it may distort, though this slab didn't. By that functional's static energies this ending would take up more N wherever the film is stable, so a lone fragment here binds to a face that would probably be partly covered. Vibrations are taken on a rigid slab, so by the reduced mass the stretch of a bond to one of its N, other than H's, can be a quarter or more too low. The film is taken to be this form of the crystal, though it may grow in another, or be amorphous.", "method": "Plane-wave PAW DFT. rev-vdW-DF2 made the structures and vibrations, from starts that learned potentials proposed, and r²SCAN+rVV10, optB88-vdW and RPBE are single points on those structures. optB88-vdW is close kin to rev-vdW-DF2, so their agreement shows little, and RPBE has no dispersion, so it binds large fragments too weakly. A star marks what is adsorbed. Each fragment is alone in its cell on a clean face, where a film that grows is crowded and rough. Energies are electronic, with no zero-point energy unless they say so. The slab is Mo72N36, with its lowest 72 atoms held, in a cell of 1.08 nm² by 27.5 Å, with a dipole correction. Its k-mesh is 2×2 shifted for structures and 3×3 shifted for energies, which are extrapolated from a Gaussian smearing of 0.2 eV. Each energy had a search for lower electronic states. rev-vdW-DF2's also tested for a magnet, and the other methods have spin only where it found one. Free molecules and solids were relaxed in rev-vdW-DF2 too, in cells and meshes of their own, and each method has one cutoff for them and the slab. Atoms count as bonded within 1.22 times the sum of their covalent radii plus 0.1 Å, and hollows of different stacking aren't told apart. Wavenumbers are with the slab held still, so by the reduced mass the stretch of a bond to one of its atoms is too low, by up to about half where that atom is much the lighter.", "search": "The learned potential PET-MAD relaxed 112 starts, which were made by docking it at random sites. It then tried 96 changes to the lowest. Another learned potential relaxed 144 more starts. DFT relaxed 5 of the proposed structures.", "known_errors": ["Against 9 binding energies of H, O and small molecules on Ru, Rh and Ir, derived from measurements, the mean absolute error was 0.33 eV (29% of the mean size) in rev-vdW-DF2, 0.49 (43%) in r²SCAN+rVV10, 0.33 (29%) in optB88-vdW and 0.29 (25%) in RPBE. In rev-vdW-DF2, all of them were too strong. RPBE's error is mostly that of NH₃ and two alkanes, which it binds too weakly or not at all. In rev-vdW-DF2, 7 differences between them of over 0.2 eV (0.61 on average) were 25% off, and 100% had the right sign. So rev-vdW-DF2 missed our pass mark (0.2 eV and 25%, with differences under 50% off and 85% right in sign). Trends between faces are barely tested. No measured case had a halogen, a precursor or a large ligand, or was on Mo or a compound.", "In all 26 whole reactions that were checked against tabulated enthalpies (of metal halides, carbonyls and RuO₄), all four methods put the way from the gaseous precursor to the film too far uphill, by a mean 1.6 to 1.9 eV a molecule (47% to 57% of the mean size). Their spread doesn't show this error, and how it's shared among the steps is unknown.", "A random 75 early fragments were searched again, about three times as hard and from another seed. In rev-vdW-DF2 that found a state over 0.1 eV lower (3% of a mean formation energy) in 6 of them, by at most 0.8 eV. The larger ones among them had had about 50 to 65 starts on PET-MAD, where later ones have 112."], "first_starts_that_became_something_else_on_PET-MAD": {"Mo(NH3)(PF2)P* + F*": 11, "Mo(NH3)(PF)P* + 2 F*": 9, "Mo(NH3)(PF3)* + P*": 8, "Mo(NH3)(PF)PF* + F*": 6, "others": 14}, "formation_energy_eV": {"reaction": "Mo(solid) + 3 HF(g) + 2 PH3(g) + NH3(g) → Mo(NH3)P(PF3)* + 4.5 H2(g)", "rev-vdW-DF2": -5.07, "r²SCAN+rVV10": -5.62, "optB88-vdW": -5.22, "RPBE": -2.92, "range": "2.70 eV, 57% of their mean size (0.55 eV without RPBE)", "signs": "agree"}, "in_rev-vdW-DF2": {"bonded": "Mo to 4 Mo and 1 N; F to 1 Mo (×2); P to 4 Mo", "bonds_to_the_slab_Å": {"Mo1–N(s)": [2.04], "Mo1–Mo(s)": [2.48, 2.83, 3.07, 3.46], "F2–Mo(s)": [2.42], "F4–Mo(s)": [2.29], "P10–Mo(s)": [2.54, 2.55, 2.56, 2.69]}, "own_bonds_Å": {"Mo1–P3": 2.26, "F2–P3": 1.69, "P3–F4": 1.74, "P3–F5": 1.63, "Mo1–N6": 2.29, "Mo1–P10": 2.55}, "bader_charge_e": -0.78, "bader_charges_e": {"Mo1": 0.7, "F2": -0.8, "P3": 1.63, "F4": -0.79, "F5": -0.79, "N6": -1.06, "P10": -0.82}, "work_function_eV": {"clean": 4.15, "with_it": 3.61}, "d_band_centre_of_the_bonded_atoms_when_clean_eV": -0.3, "largest_move_of_a_slab_atom_Å": 0.27, "wavenumbers_cm-1": "63 71 85 89 105 112 136 141 162 207 218 237 254 276 282 330 342 366 438 475 551 571 582 701 1171 1590 1604 3345 3446 3455", "poses_and_their_eV_above_it_on_the_structures_mesh": [["Mo to 4 Mo and 1 N; F to 1 Mo (×2); P to 4 Mo", 0.0], ["Mo to 4 Mo and 1 N; P to 1 Mo; F to 1 Mo; P to 4 Mo", 0.18], ["Mo to 3 Mo and 1 N; F to 1 Mo; P to 4 Mo", 0.27]], "structure_Å": "Mo1 0.00 0.00 1.63; F2 3.33 1.52 2.01; P3 2.14 0.33 2.26; F4 3.40 -0.82 1.95; F5 2.50 0.29 3.85; N6 -0.70 -0.20 3.80; H7 -1.19 0.64 4.12; H8 0.08 -0.37 4.45; H9 -1.34 -1.00 3.88; P10 -0.50 -2.48 1.30; Mo(s) 0.94 -1.18 -0.34; Mo(s) -2.12 1.89 -0.35; N(s) -0.66 0.46 -0.24; Mo(s) 0.96 1.92 -0.21; Mo(s) -2.13 -1.22 -0.21; Mo(s) 3.91 1.87 -0.31; Mo(s) 3.91 -1.08 -0.27; Mo(s) -2.04 -4.05 -0.26; Mo(s) 0.78 -4.07 -0.25"}, "doubts": ["Some of these results are doubtful; see the notes after them."], "notes_on_the_results": {"doubts": ["In DFT 2 of its 5 starts didn't stay whole, and the lowest of those became Mo(NH3)(PF)P* + 2 F*, so this minimum may be a high and short-lived one, whose energy is no guide to how strongly the face binds it."]}, "run_times": ["a search for a fragment's poses with the learned potential PET-MAD (118 atoms): 1,678 s on 16 vCPUs (Intel Xeon).", "relaxations with a learned potential, and not DFT (118 atoms): 46 s on one shared H100.", "rev-vdW-DF2 relaxation of a slab, 6 runs (108 to 118 atoms): 56 to 2,456 s each on 16 vCPUs (AMD EPYC, Intel Xeon).", "rev-vdW-DF2 single point on a slab, with a search for lower electronic states, 3 runs (108 to 118 atoms): 31 to 1,487 s each on 16 vCPUs (AMD EPYC, Intel Xeon).", "r²SCAN+rVV10 single point on a slab, with a search for lower electronic states, 2 runs (108 to 118 atoms): 223 to 227 s each on 16 vCPUs (AMD EPYC).", "optB88-vdW single point on a slab, with a search for lower electronic states, 2 runs (108 to 118 atoms): 95 to 172 s each on 16 vCPUs (Intel Xeon).", "RPBE single point on a slab, with a search for lower electronic states, 2 runs (108 to 118 atoms): 94 to 122 s each on 16 vCPUs (Intel Xeon).", "rev-vdW-DF2 force constants of an adsorbate by finite differences in the DFT code, 2 runs (118 atoms): 592 to 597 s each on 16 vCPUs (AMD EPYC)."]}